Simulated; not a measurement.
{"formula": "Tl3NdTm2Se6", "space_group": "C2/m", "property": "relaxed structure and formation energy", "method": {"name": "r²SCAN+rVV10", "program": "our DFT code"}, "notes": ["A learned potential took the relaxation's first steps, and DFT finished it. No distortion of lower symmetry was looked for, except any that an order of spins or orbitals brings, so the crystal may be unstable against one.", "The values with spin–orbit coupling rest on a further run, with no atom moved. All the others leave it out. In our tests on six compounds, our DFT code and VASP differed by 0.01 eV per atom on average in the coupling's effect on the formation energy.", "The hull is built from a list of measured and predicted phases of these elements, in the same method. Most of those were relaxed by a learned potential and then loosely by DFT, which in a few left the potential's cell as it was.", "A label such as Tl1 counts that element's sites, in the structure's order.", "The formation energy is relative to hcp Tl, double hcp Nd, hcp Tm (taken without spin, though weak 5d moments would lower that metal by about 25 meV per atom in r²SCAN with 4f frozen) and trigonal Se.", "Our list of phases has no other structure of this formula, so none was compared.", "Nd and Tm are calculated as trivalent, with their 4f electrons held in the core, so those moments and levels are left out. Their PAW files are pslibrary's, regenerated with an added f projector that was set by agreement with VASP.", "Holding 4f in the core leaves false steps in formation energy from one lanthanide to the next. The energy above the hull mostly cancels these steps. A frozen 4f shell overstates the lanthanides' contraction. In our r²SCAN tests against measured cells, insulators' volumes were typically 2% too large with Pr or Nd and 1 to 2% too small with Dy to Tm, against 0.5% too large with Y, La or Lu. Tm's empty 4f level may really lie below the conduction band, and narrow the gap.", "The gap in r²SCAN+rVV10 is typically 20 to 30% too narrow, by our tests.", "Its values with spin–orbit coupling are our DFT code's without it, plus the changes that VASP finds in r²SCAN, since our DFT code can't add it with our PAW files that hold 4f electrons in the core."], "values": {"formation_energy_eV_per_atom": -1.589, "energy_above_hull_meV_per_atom": 4, "band_gap_eV": 1.42, "gap_is_direct": false, "least_direct_gap_eV": 1.75, "density_g_per_cm3": 7.6, "volume_Å3_per_atom": 28.57, "magnetic_order_without_4f_moments": "none", "formation_energy_with_spin_orbit_eV_per_atom": -1.555, "band_gap_with_spin_orbit_eV": 1.34, "least_direct_gap_with_spin_orbit_eV": 1.58, "dimensions_of_bonding": 3, "is_polar": false, "nearest_neighbours_Å": {"Tm–Se": 2.83, "Nd–Se": 2.94, "Tl–Se": 3.24}, "neighbours": {"Tl1": "6 Se (2 at 3.24 and 4 at 3.32 Å) [TlSe₆ octahedron, angles 77 to 103°]", "Tl2": "6 Se (2 at 3.25, 2 at 3.31 and 2 at 3.32 Å) [TlSe₆ octahedron, angles 77 to 104°]", "Nd": "6 Se (2 at 2.94 and 4 at 2.95 Å) [NdSe₆ octahedron, angles 86 to 94°]", "Tm": "6 Se (2 at 2.83 and 4 at 2.84 Å) [TmSe₆ octahedron, angles 86 to 92°]", "Se1": "2 Tm at 2.83 Å, 1 Nd at 2.94 Å and 3 Tl (1 at 3.24 and 2 at 3.31 Å)", "Se2": "2 Tm at 2.84 Å, 1 Nd at 2.95 Å and 3 Tl (1 at 3.25 and 2 at 3.32 Å)"}, "lowest_mixture_of_other_formulas": [{"formula": "TlTmSe2", "space_group": "R-3m", "share_of_atoms": 0.667, "formation_energy_eV_per_atom": -1.597, "structure_is_from": "the Materials Project"}, {"formula": "TlNdSe2", "space_group": "R-3m", "share_of_atoms": 0.333, "formation_energy_eV_per_atom": -1.585, "structure_is_from": "the Materials Project"}], "energy_above_that_mixture_meV_per_atom": 4}, "structure": {"cell": {"a": 7.179, "b": 12.425, "c": 8.051, "beta": 107.28}, "sites": [["Tl", "2a", 0, 0, 0], ["Tl", "4g", 0, 0.3367, 0], ["Nd", "2d", 0, 0.5, 0.5], ["Tm", "4h", 0, 0.167, 0.5], ["Se", "4i", 0.222, 0, 0.7039], ["Se", "8j", 0.2419, 0.3271, 0.7072]], "relaxed_in": "r²SCAN+rVV10", "before_relaxation": {"source": "a calculated one from the Alexandria database", "space_group": "C2/m", "cell": {"a": 7.277, "b": 12.599, "c": 8.141, "beta": 107.33}, "sites": [["Tl", "2a", 0, 0, 0], ["Tl", "4g", 0, 0.3361, 0], ["Nd", "2d", 0, 0.5, 0.5], ["Tm", "4h", 0, 0.1669, 0.5], ["Se", "4i", 0.2226, 0, 0.7026], ["Se", "8j", 0.2409, 0.3275, 0.7052]]}}, "notes_on_the_results": {"notes": ["Through its 6 Se, each Tl shares edges with 6 Tl, 2 Nd and 4 Tm, and corners with 2 Nd and 4 Tm. Through its 6 Se, Nd shares edges with 6 Tl and 6 Tm, and corners with 6 Tl. Through its 6 Se, Tm shares edges with 6 Tl, 3 Nd and 3 Tm, and corners with 6 Tl.", "No moments survive from a start with parallel spins.", "The band gap is indirect, from the zone-boundary point k = (0, 0, 0.5) to a point near k = (0.55, 0.34, −0.45). The least direct gap lies at the zone-boundary point k = (0, 0, 0.5). Here k is in the reciprocal axes of the conventional cell.", "In VASP's r²SCAN, the gap with spin–orbit coupling is 1.39 eV, against 1.46 eV without it."], "on_the_method": {"known_error": "On compounds with a large volume per atom in our tests, it missed measured formation enthalpies by 0.06 eV per atom and volumes by 1.7% on average. Its competing phases and elements may have used any of our builds. Put on one zero, their energies agreed within 0.13 meV per atom in nine of ten, but about one magnetic run in fifty ended in another state."}}, "run_times": {"relaxation_and_ground_state": ["The learned potential PET-OMat, first guess at the structure, which DFT may not use (12 atoms): 8 s on 4 vCPUs (Intel Xeon).", "Our DFT code, r²SCAN+rVV10 single point (12 atoms, 24 k-points, spin-polarised): 34 s on 4 vCPUs (Intel Xeon).", "Our DFT code, r²SCAN+rVV10 relaxation, 2 runs (12 atoms): 10 s (108 k-points, 3 steps) and 24 s (24 k-points, 6 steps) on 16 vCPUs.", "Our DFT code, r²SCAN+rVV10 single point with band energies, 4 runs (12 atoms, 30 k-points): from 4 s (bands at 27 k-points) to 17 s (bands at 77 k-points) on 16 vCPUs, summing to 41 s."]}}